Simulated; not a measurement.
{"series": "Capture at the (+1/0) level of Bi_Si in silicon, alone and with a neighbouring defect", "what_changes": "the neighbour", "about": "These values are gathered from the members' own records, and the series may have further members that aren't given here. A pair of members is compared in the methods that have both. The methods disagree on it if two put it in opposite orders, each by more than any stated margin, and it's otherwise too close to tell if one is within that margin. Signs are counted likewise. A percentage is null where the mean size is within the margin. Agreement between methods doesn't show that they're right.", "quantities": [{"quantity": "the level above the valence band, in eV", "methods_and_checks": ["DFT, in supercells of 120 to 224 sites, with the screened hybrid HSE06, r²SCAN with 1/ε∞ of exact exchange (DD-r²SCAN), the middle-range hybrid HISS and plain r²SCAN. Each has its own band edges and its own curves, along the line between the two charges' minima. A small v is a vacancy. HSE06's levels passed their lab check, missing 55 measured ones, mostly in Si, Ge and GaN, by 0.13 eV on average (10% of the gap), while HISS's and r²SCAN's failed it. HSE06's differences within a host missed by 0.14 eV, nearly their own mean size, its only three in oxides were about 0.4 eV too shallow, and no gate oxide or silicon nitride was checked."], "members": [{"member": "Bi_Si", "note": "Its own record has further notes.", "HSE06": 1.11, "DD-r²SCAN": 1.06, "HISS": 1.4}, {"member": "Bi_Si–v_Si", "note": "Its own record has further notes.", "HSE06": 0.18, "HISS": 0.29, "r²SCAN": 0.04}, {"member": "Bi_Si–C_Si", "HSE06": 0.78, "DD-r²SCAN": 0.68, "HISS": 0.98, "r²SCAN": 0.46}, {"member": "Bi_Si–C_i", "note": "Its own record has further notes.", "HSE06": 0.66, "DD-r²SCAN": 0.58, "HISS": 0.88}, {"member": "Bi_Si–N_i", "note": "Its own record has further notes.", "HSE06": 0.34, "DD-r²SCAN": 0.34, "HISS": 0.54, "r²SCAN": 0.14}, {"member": "Bi_Si–S_Si", "note": "Its own record has further notes. In Bi_Si–S_Si(+1), S has left its site. In Bi_Si–S_Si(0), S has left its site.", "HSE06": 1.04, "DD-r²SCAN": 0.97, "HISS": 1.33, "r²SCAN": 0.69}, {"member": "Bi_Si–Cl_i", "note": "+1 is never the stable charge. Its own record has further notes. In Bi_Si–Cl_i(+1), Bi has left its site. In Bi_Si–Cl_i(0), Bi has left its site.", "HSE06": 0.46, "DD-r²SCAN": 0.45, "HISS": 0.66, "r²SCAN": 0.23}, {"member": "Bi_Si–Ni_i", "note": "Its own record has further notes.", "HSE06": 1.05, "DD-r²SCAN": 0.99, "r²SCAN": 0.69}, {"member": "Bi_Si–Se_Si", "note": "Its own record has further notes. In Bi_Si–Se_Si(+1), Se has left its site. In Bi_Si–Se_Si(0), Se has left its site.", "DD-r²SCAN": 0.93, "HISS": 1.29, "r²SCAN": 0.66}, {"member": "Bi_Si–Sb_Si", "note": "Its own record has further notes. In Bi_Si–Sb_Si(0), Sb has left its site.", "HSE06": 0.86, "DD-r²SCAN": 0.88, "HISS": 1.14, "r²SCAN": 0.67}, {"member": "Bi_Si–Te_Si", "note": "Its own record has further notes. In Bi_Si–Te_Si(+1), Te has left its site. In Bi_Si–Te_Si(0), Te has left its site.", "HSE06": 1.06, "DD-r²SCAN": 0.99, "HISS": 1.34}, {"member": "Bi_Si–Pt_Si", "note": "Its own record has further notes.", "HSE06": 0.52, "DD-r²SCAN": 0.49, "HISS": 0.66, "r²SCAN": 0.33}, {"member": "Au_Si–Bi_Si", "note": "Its own record has further notes.", "r²SCAN": 0.07}, {"member": "Bi_Si–Bi_Si", "note": "+1 is never the stable charge. Its own record has further notes. In Bi_Si–Bi_Si(0), Bi has left its site.", "HSE06": 0.81, "DD-r²SCAN": 0.83, "HISS": 1.09, "r²SCAN": 0.63}]}, {"quantity": "the mean of the two charges' relaxation energies, in eV", "methods_and_checks": ["DFT, in supercells of 120 to 224 sites, with the screened hybrid HSE06, r²SCAN with 1/ε∞ of exact exchange (DD-r²SCAN), the middle-range hybrid HISS and plain r²SCAN. Each has its own band edges and its own curves, along the line between the two charges' minima. A small v is a vacancy. These missed their lab check: 20 in HSE06, mostly in GaN, were too large by 0.17 eV on average (53% of their mean), as an offset and not a factor, though changes within a host were good to 28%."], "members": [{"member": "Bi_Si", "note": "Its own record has further notes.", "HSE06": 0.01, "DD-r²SCAN": 0.01, "HISS": 0.01}, {"member": "Bi_Si–v_Si", "note": "Its own record has further notes. DD-r²SCAN's rests on an extended curve. In DD-r²SCAN Bi_Si–v_Si(+1) changes its electronic state on the way to the valence band, probably as its remaining electron hops to the carrier's atom.", "HSE06": 0.08, "DD-r²SCAN": 0.07, "r²SCAN": 0.02}, {"member": "Bi_Si–C_Si", "note": "HISS's rests on an extended curve.", "HSE06": 0.26, "DD-r²SCAN": 0.26}, {"member": "Bi_Si–C_i", "note": "Its own record has further notes.", "HISS": 0.14}, {"member": "Bi_Si–N_i", "note": "Its own record has further notes.", "DD-r²SCAN": 0.34, "HISS": 0.46, "r²SCAN": 0.28}, {"member": "Bi_Si–S_Si", "note": "Its own record has further notes. In Bi_Si–S_Si(+1), S has left its site. In Bi_Si–S_Si(0), S has left its site.", "HSE06": 0.03, "DD-r²SCAN": 0.04, "HISS": 0.03, "r²SCAN": 0.03}, {"member": "Bi_Si–Cl_i", "note": "+1 is never the stable charge. Its own record has further notes. In Bi_Si–Cl_i(+1), Bi has left its site. In Bi_Si–Cl_i(0), Bi has left its site."}, {"member": "Bi_Si–Ni_i", "note": "Its own record has further notes.", "HSE06": 0.02, "DD-r²SCAN": 0.02, "HISS": 0.02, "r²SCAN": 0.02}, {"member": "Bi_Si–Se_Si", "note": "Its own record has further notes. In Bi_Si–Se_Si(+1), Se has left its site. In Bi_Si–Se_Si(0), Se has left its site.", "HSE06": 0.04, "DD-r²SCAN": 0.05, "HISS": 0.04, "r²SCAN": 0.04}, {"member": "Bi_Si–Sb_Si", "note": "Its own record has further notes. In Bi_Si–Sb_Si(0), Sb has left its site. HSE06's, DD-r²SCAN's, HISS's and r²SCAN's rest on an extended curve."}, {"member": "Bi_Si–Te_Si", "note": "Its own record has further notes. In Bi_Si–Te_Si(+1), Te has left its site. In Bi_Si–Te_Si(0), Te has left its site.", "HSE06": 0.03, "DD-r²SCAN": 0.04, "HISS": 0.03, "r²SCAN": 0.03}, {"member": "Bi_Si–Pt_Si", "note": "Its own record has further notes. r²SCAN's rests on an extended curve.", "DD-r²SCAN": 0.19}, {"member": "Au_Si–Bi_Si", "note": "Its own record has further notes.", "HSE06": 0.09, "DD-r²SCAN": 0.09, "r²SCAN": 0.08}, {"member": "Bi_Si–Bi_Si", "note": "+1 is never the stable charge. Its own record has further notes. In Bi_Si–Bi_Si(0), Bi has left its site. HSE06's, DD-r²SCAN's, HISS's and r²SCAN's rest on an extended curve."}]}, {"quantity": "the classical barrier to capturing an electron, in eV, where the level is in the gap and the curves give one under 2.5", "methods_and_checks": ["DFT, in supercells of 120 to 224 sites, with the screened hybrid HSE06, r²SCAN with 1/ε∞ of exact exchange (DD-r²SCAN), the middle-range hybrid HISS and plain r²SCAN. Each has its own band edges and its own curves, along the line between the two charges' minima. A small v is a vacancy. These missed their lab check: half of 16 in HSE06 were 0.12 to 2.3 eV where the measured activation energy is under 0.09, so a high one doesn't show that the real capture is slow."], "members": [{"member": "Bi_Si", "note": "Its own record has further notes. DD-r²SCAN's rests on an extended curve.", "HSE06": 0.01, "HISS": 0.0}, {"member": "Bi_Si–v_Si", "note": "Its own record has further notes. HSE06's is not found, as the level stops moving."}, {"member": "Bi_Si–C_Si", "note": "HSE06's, DD-r²SCAN's, HISS's and r²SCAN's rest on an extended curve.", "HISS": 0.04}, {"member": "Bi_Si–C_i", "note": "Its own record has further notes. HSE06's is not found, as the level stops moving."}, {"member": "Bi_Si–N_i", "note": "Its own record has further notes. HSE06's is not found, as the level stops moving. HISS's rests on an extended curve."}, {"member": "Bi_Si–S_Si", "note": "Its own record has further notes. In Bi_Si–S_Si(+1), S has left its site. In Bi_Si–S_Si(0), S has left its site. HSE06's, DD-r²SCAN's, HISS's and r²SCAN's rest on an extended curve.", "HSE06": 0.04, "HISS": 0.03, "r²SCAN": 0.03}, {"member": "Bi_Si–Cl_i", "note": "+1 is never the stable charge. Its own record has further notes. In Bi_Si–Cl_i(+1), Bi has left its site. In Bi_Si–Cl_i(0), Bi has left its site. HSE06's is not found, as too few points count."}, {"member": "Bi_Si–Ni_i", "note": "Its own record has further notes.", "HISS": 0.07}, {"member": "Bi_Si–Se_Si", "note": "Its own record has further notes. In Bi_Si–Se_Si(+1), Se has left its site. In Bi_Si–Se_Si(0), Se has left its site. HSE06's, DD-r²SCAN's, HISS's and r²SCAN's rest on an extended curve.", "HSE06": 0.05, "HISS": 0.05, "r²SCAN": 0.05}, {"member": "Bi_Si–Sb_Si", "note": "Its own record has further notes. In Bi_Si–Sb_Si(0), Sb has left its site. HSE06's, DD-r²SCAN's, HISS's and r²SCAN's rest on an extended curve.", "HSE06": 0.0, "DD-r²SCAN": 0.02, "HISS": 0.0, "r²SCAN": 0.0}, {"member": "Bi_Si–Te_Si", "note": "Its own record has further notes. In Bi_Si–Te_Si(+1), Te has left its site. In Bi_Si–Te_Si(0), Te has left its site. HSE06's, DD-r²SCAN's, HISS's and r²SCAN's rest on an extended curve.", "HSE06": 0.03, "HISS": 0.02, "r²SCAN": 0.02}, {"member": "Bi_Si–Pt_Si", "note": "Its own record has further notes. HSE06's and r²SCAN's rest on an extended curve."}, {"member": "Au_Si–Bi_Si", "note": "Its own record has further notes. HSE06's, DD-r²SCAN's, HISS's and r²SCAN's rest on an extended curve."}, {"member": "Bi_Si–Bi_Si", "note": "+1 is never the stable charge. Its own record has further notes. In Bi_Si–Bi_Si(0), Bi has left its site. HSE06's, DD-r²SCAN's, HISS's and r²SCAN's rest on an extended curve.", "HSE06": 0.0, "DD-r²SCAN": 0.01, "HISS": 0.0, "r²SCAN": 0.0}]}, {"quantity": "the classical barrier to capturing a hole, in eV, where the level is in the gap and the curves give one under 2.5", "methods_and_checks": ["DFT, in supercells of 120 to 224 sites, with the screened hybrid HSE06, r²SCAN with 1/ε∞ of exact exchange (DD-r²SCAN), the middle-range hybrid HISS and plain r²SCAN. Each has its own band edges and its own curves, along the line between the two charges' minima. A small v is a vacancy. These missed their lab check: half of 16 in HSE06 were 0.12 to 2.3 eV where the measured activation energy is under 0.09, so a high one doesn't show that the real capture is slow."], "members": [{"member": "Bi_Si", "note": "Its own record has further notes. HSE06's is over 2.5."}, {"member": "Bi_Si–v_Si", "note": "Its own record has further notes. HSE06's is 0.1 to 0.2, by where the extension begins. DD-r²SCAN's and HISS's rest on an extended curve. In DD-r²SCAN Bi_Si–v_Si(+1) changes its electronic state on the way to the valence band, probably as its remaining electron hops to the carrier's atom.", "DD-r²SCAN": 0.02, "HISS": 0.08, "r²SCAN": 0.0}, {"member": "Bi_Si–C_Si", "note": "DD-r²SCAN's and r²SCAN's rest on an extended curve.", "DD-r²SCAN": 0.07, "r²SCAN": 0.03}, {"member": "Bi_Si–C_i", "note": "Its own record has further notes. HSE06's is not found, as too few points count."}, {"member": "Bi_Si–N_i", "note": "Its own record has further notes. HSE06's, DD-r²SCAN's and HISS's rest on an extended curve.", "HSE06": 0.0, "DD-r²SCAN": 0.0, "HISS": 0.03, "r²SCAN": 0.01}, {"member": "Bi_Si–S_Si", "note": "Its own record has further notes. In Bi_Si–S_Si(+1), S has left its site. In Bi_Si–S_Si(0), S has left its site. HSE06's is over 2.5."}, {"member": "Bi_Si–Cl_i", "note": "+1 is never the stable charge. Its own record has further notes. In Bi_Si–Cl_i(+1), Bi has left its site. In Bi_Si–Cl_i(0), Bi has left its site. HSE06's is 0.7 to 1.6, by where the extension begins.", "r²SCAN": 0.08}, {"member": "Bi_Si–Ni_i", "note": "Its own record has further notes. HSE06's is over 2.5. r²SCAN's rests on an extended curve."}, {"member": "Bi_Si–Se_Si", "note": "Its own record has further notes. In Bi_Si–Se_Si(+1), Se has left its site. In Bi_Si–Se_Si(0), Se has left its site. HSE06's is over 2.5."}, {"member": "Bi_Si–Sb_Si", "note": "Its own record has further notes. In Bi_Si–Sb_Si(0), Sb has left its site. r²SCAN's rests on an extended curve."}, {"member": "Bi_Si–Te_Si", "note": "Its own record has further notes. In Bi_Si–Te_Si(+1), Te has left its site. In Bi_Si–Te_Si(0), Te has left its site. HSE06's is over 2.5."}, {"member": "Bi_Si–Pt_Si", "note": "Its own record has further notes. HSE06's rests on an extended curve.", "HSE06": 0.03}, {"member": "Au_Si–Bi_Si", "note": "Its own record has further notes. HISS's rests on an extended curve.", "HSE06": 0.06, "DD-r²SCAN": 0.07, "r²SCAN": 0.0}, {"member": "Bi_Si–Bi_Si", "note": "+1 is never the stable charge. Its own record has further notes. In Bi_Si–Bi_Si(0), Bi has left its site. DD-r²SCAN's and r²SCAN's rest on an extended curve."}]}]}